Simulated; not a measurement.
{"formula": "CaIrZnSn", "space_group": "Cmc2_1", "property": "Bader charges", "method": {"name": "r²SCAN, with Bader's analysis of the density", "program": "our DFT code", "known_error": "In our tests on over 100 crystals, our DFT code's and VASP's mean charges of an element differed by 0.01 e in the median, and by about 0.3 e at most, in perchlorates, where our DFT code's match a calculation with all the electrons."}, "notes": ["A Bader charge is not an oxidation state: in a salt it's usually smaller, and in an alloy it also counts how the atoms share the space.", "Our own script averages the atoms' charges, and gives any maximum of the density on a bond between two like atoms of a non-metal or metalloid to those atoms.", "Electrons between the atoms, as in an electride, count as an atom's unless the density has a maximum there.", "The values leave out spin–orbit coupling."], "values": {"mean_charges_e": {"Ca": 1.39, "Ir": -1.53, "Zn": 0.13, "Sn": 0.01}, "mean_basin_volumes_Å3": {"Ca": 13.7, "Ir": 26.4, "Zn": 16.8, "Sn": 24.9}}, "structure": {"cell": {"a": 4.32, "b": 10.363, "c": 7.308}, "sites": [["Ca", "4a", 0, 0.0699, 0], ["Ir", "4a", 0, 0.2124, 0.4893], ["Zn", "4a", 0, 0.3436, 0.796], ["Sn", "4a", 0, 0.3585, 0.1872]], "relaxed_in": "r²SCAN", "starting_structure": "a calculated one from the Open Quantum Materials Database"}, "ground_state": {"method": "r²SCAN", "program": "our DFT code", "energy_above_hull_meV_per_atom": 23, "magnetic_order": "none"}, "run_times": {"this_property": ["Our DFT code, r²SCAN single point with Bader charges (8 atoms, 576 k-points): 43 s on 4 vCPUs (AMD EPYC)."]}}